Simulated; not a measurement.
{"material": "P-6m2 WC(10-10) on Pm-3m ScRh₃(100)", "family": "joints between two conductors", "design": {"substrate": "ScRh3", "film": "WC", "fit": 1}, "method": "One abrupt interface between two stoichiometric slabs in vacuum, at 0 K, with the film strained to the substrate. Indices are on the axes of each space group's standard setting. Each crystal was relaxed beforehand in r²SCAN+rVV10 in VASP. The learned potential PET-MAD ranked its faces and endings, and with D3 chose the arrangement, and but for magnetic metals and some other magnets set the film's thinning and inner displacements and each slab's far face, which DFT holds as they are. r²SCAN+rVV10 in our DFT code (PAW, 480 eV, dipole correction) relaxed up to 6 Å on each side of the interface, and the same atoms of each slab alone, for up to three pairs of endings. The values are those of the pair with the highest work of separation less the cost of its two cuts, which is the potential's less what the bare slabs gain in DFT.", "check_against_measurements": {"summary": "The works were compared with published values for 30 pairs. The 6 pairs of solid elements, whose values rest on estimated surface energies, were 0.27 J/m² off (root mean square), but the 24 of a metal on a carbide, nitride or boride, mostly measured as liquid drops and then raised by 28% (the median by which the solid metals' calculated surface energies exceed their liquids' measured surface tensions), were 1.3 J/m² too high on average, and their differences hardly beat predicting none (1.15 against 1.26 J/m²). The work functions of 41 faces, nearly all of elements, were 0.31 eV off, and 0.11 eV too low on average. Works between other compounds, and the distance, are unchecked. About a fifth of the library was added after this comparison: most of its magnets, ordered alloys and semimetals, every crystal of over 24 atoms, and those with Pr, Nd or a noble gas.", "properties": {"work of separation": {"bar": "missed, with an error in a change of 1.18 J/m², against a bar of 0.45 and 1.44 for predicting no change", "least_change_taken_as_resolved": "1.45 J/m²"}, "contact potential": {"bar": "missed, with an error in a change of 0.41 eV, against a bar of 0.30 and 0.82 for predicting no change", "least_change_taken_as_resolved": "0.45 eV"}}}, "warnings": ["Nothing tests how far the two crystals would react in time, or whether this interface could be grown. Other faces, endings or oxygen contents can give very different values."], "substrate": {"formula": "ScRh3", "space_group": "Pm-3m", "lattice_lengths_A": [3.891, 3.891, 3.891], "face": "(100)", "cells_in_the_ending": 1, "outer_planes_before_relaxing": "Rh₂, ScRh at 1.9 Å", "on_the_relaxed_bare_face": "each element's outermost atom lies at a depth of 0.0 Å for Rh and 1.9 Å for Sc", "bare_work_function_eV": 4.97}, "film": {"formula": "WC", "space_group": "P-6m2", "lattice_lengths_A": [2.905, 2.905, 2.833], "face": "(10-10)", "cells_in_the_ending": 1, "outer_planes_before_relaxing": "C, W at 0.8 Å, C at 2.5 Å", "on_the_relaxed_bare_face": "each element's outermost atom lies at a depth of 0.0 Å for C and 0.6 Å for W", "note": "The lattice lengths are the unstrained crystal's, and the bare levels the strained film's.", "bare_work_function_eV": 5.44}, "fit": "9 cells of WC(10-10) on 5 of ScRh₃(100), with [1-210] along [012], in 75.7 Å² and 150 atoms; the film is strained by +2.4% and −0.2% in the plane and −0.7% along its normal", "values": {"work_of_separation_J_per_m2": 4.88, "shortest_distance_across_A": 1.96, "contact_potential_eV": 0.47}, "standard_errors": {"work_of_separation_J_per_m2": 0.01, "contact_potential_eV": 0.25, "shortest_distance_across_A": 0.01}, "definitions": {"work_of_separation_J_per_m2": "The energy to part the interface into two relaxed slabs, with the film still strained.", "shortest_distance_across_A": "The shortest distance between an atom of the substrate and one of the film.", "contact_potential_eV": "The film's work function less the substrate's, on the bare faces that join.", "standard_errors": "Rough allowances for tied endings, a field in a slab, charge in r²SCAN's bands or a semimetal's gap on the k-mesh. They aren't statistical, and leave out the method's own error."}, "search": ["the learned potential PET-MAD, with D3's dispersion, relaxed 32 placings of 2 pairs of endings, and has a work of separation of 4.85 J/m² for this one", "ScRh₃ ends, before relaxing and in one cell of its face, in Rh₂, ScRh at 1.9 Å", "WC ends, before relaxing and in one cell of its face, in C, W at 0.8 Å, C at 2.5 Å"], "other_endings": ["in the same DFT with ScRh₃ ending in ScRh, Rh₂ at 1.9 Å, which ranks 0.01 J/m² behind: contact potential +0.97 eV and work of separation 4.85 J/m², with a bare work function of 4.47 eV for ScRh₃ and C–Rh nearest across (its joined cell's furthest atom, of Rh, moved 0.30 Å)", "another pair of endings ties with the first, in this ranking or in the potential's alone, so its values could have come first"], "bonding": "shortest distance across 1.96 Å (C–Rh, the film's atom first); contacts within 1.17 times their covalent radii and 0.7 Å of both atoms' shortest: C–Rh 21.1 per nm² at 1.96–2.46 Å, W–Rh 10.6 per nm² at 2.64–2.81 Å", "structure": {"cell_A": [[3.891, 7.782, 0.0], [-7.782, 3.891, 0.0], [0.0, 0.0, 35.84]], "symbols": "Sc Rh Rh Rh Sc Rh Rh Rh Sc Rh Rh Rh Sc Rh Rh Rh Sc Rh Rh Rh Sc Rh Rh Rh Sc Rh Rh Rh Sc Rh Rh Rh Sc Rh Rh Rh Sc Rh Rh Rh Sc Rh Rh Rh Sc Rh Rh Rh Sc Rh Rh Rh Sc Rh Rh Rh Sc Rh Rh Rh W C W C W C W C W C W C W C W C W C W C W C W C W C W C W C W C W C W C W C W C W C W C W C W C W C W C W C W C W C W C W C W C W C W C W C W C W C W C W C W C W C W C W C W C W C", "substrate_atoms": 60, "positions_from_the_learned_potential_A": [[-3.89, 3.89, 6.86], [-1.94, 5.84, 6.89], [-3.89, 5.84, 8.77], [-1.95, 3.89, 8.77], [-3.89, 3.89, 10.72], [-1.95, 5.84, 10.7], [-3.89, 5.83, 12.67], [-1.95, 3.89, 12.66], [-3.89, 3.89, 14.58], [-1.91, 5.88, 14.63], [-3.96, 5.83, 16.51], [-1.96, 3.96, 16.5], [-3.89, 7.78, 6.86], [-1.94, 9.73, 6.89], [-3.89, 9.73, 8.77], [-1.95, 7.78, 8.77], [-3.89, 7.78, 10.72], [-1.95, 9.73, 10.7], [-3.89, 9.72, 12.63], [-1.95, 7.78, 12.64], [-3.91, 7.75, 14.54], [-1.98, 9.69, 14.63], [-3.96, 9.54, 16.51], [-1.95, 7.78, 16.65], [-7.78, 3.89, 6.86], [-5.83, 5.84, 6.89], [0.0, 1.95, 8.77], [-5.84, 3.89, 8.77], [-0.0, 0.0, 10.72], [-5.84, 5.84, 10.7], [-0.0, 1.95, 12.64], [-5.83, 3.89, 12.66], [-7.75, 3.87, 14.53], [-5.88, 5.88, 14.63], [0.0, 1.94, 16.65], [-5.83, 3.82, 16.5], [0.0, 3.89, 6.86], [1.95, 5.84, 6.89], [0.0, 5.84, 8.77], [-5.84, 7.78, 8.77], [-0.0, 3.89, 10.72], [1.94, 5.84, 10.7], [-0.0, 5.85, 12.63], [1.93, 3.89, 12.63], [-0.04, 3.91, 14.53], [1.94, 5.84, 14.57], [0.07, 6.02, 16.51], [1.76, 3.98, 16.53], [0.0, 7.78, 6.86], [-1.94, 1.95, 6.89], [-3.89, 1.95, 8.77], [1.95, 7.78, 8.77], [-0.0, 7.78, 10.72], [-1.95, 1.95, 10.7], [-3.89, 1.95, 12.66], [1.96, 7.79, 12.63], [0.02, 7.83, 14.54], [-1.91, 1.91, 14.63], [-3.82, 1.96, 16.51], [2.13, 7.71, 16.52], [-2.6, 6.48, 28.98], [-0.65, 7.13, 28.27], [-1.95, 7.78, 26.57], [-1.3, 5.84, 25.72], [-2.6, 6.48, 24.06], [-0.65, 7.13, 23.22], [-1.95, 7.78, 21.55], [-1.29, 5.83, 20.72], [-2.61, 6.47, 19.04], [-0.68, 7.1, 18.24], [-1.3, 9.08, 28.98], [-3.25, 1.94, 28.27], [-4.54, 2.59, 26.57], [-0.0, 8.43, 25.72], [-1.3, 9.08, 24.06], [-3.24, 1.94, 23.22], [-4.54, 2.59, 21.56], [-0.01, 8.42, 20.73], [-1.29, 9.08, 19.04], [-3.24, 1.94, 18.39], [-3.89, 3.89, 28.98], [-1.95, 4.54, 28.27], [-3.25, 5.19, 26.57], [-2.6, 3.24, 25.72], [-3.89, 3.89, 24.06], [-1.95, 4.54, 23.22], [-3.24, 5.18, 21.56], [-2.6, 3.24, 20.75], [-3.89, 3.89, 19.04], [-1.94, 4.53, 18.38], [-0.0, 5.19, 28.98], [1.94, 5.84, 28.27], [0.65, 6.48, 26.57], [1.29, 4.54, 25.72], [-0.0, 5.19, 24.06], [1.94, 5.84, 23.22], [0.65, 6.48, 21.53], [1.3, 4.53, 20.7], [-0.0, 5.17, 19.02], [1.94, 5.83, 18.15], [1.29, 7.78, 28.98], [-0.65, 0.65, 28.27], [-1.95, 1.3, 26.57], [2.59, 7.13, 25.72], [1.29, 7.78, 24.06], [-0.65, 0.65, 23.22], [-1.95, 1.29, 21.54], [2.58, 7.13, 20.7], [1.28, 7.78, 19.03], [-0.69, 0.68, 18.22], [-1.3, 2.59, 28.98], [0.65, 3.24, 28.27], [-0.65, 3.89, 26.57], [-0.0, 1.94, 25.72], [-1.3, 2.59, 24.06], [0.65, 3.24, 23.22], [-0.65, 3.88, 21.55], [-0.0, 1.94, 20.73], [-1.3, 2.6, 19.06], [0.69, 3.2, 18.22], [-5.19, 7.78, 28.98], [-3.25, 8.43, 28.27], [-4.54, 9.08, 26.57], [-3.9, 7.13, 25.72], [-5.19, 7.78, 24.06], [-3.24, 8.43, 23.22], [-4.54, 9.08, 21.53], [-3.88, 7.13, 20.73], [-5.17, 7.78, 19.03], [-3.21, 8.46, 18.23], [-3.89, 10.37, 28.98], [-5.84, 3.24, 28.27], [-7.14, 3.89, 26.57], [-2.6, 9.73, 25.72], [-3.89, 10.37, 24.06], [-5.84, 3.24, 23.22], [-7.14, 3.89, 21.55], [-2.6, 9.73, 20.72], [-3.89, 10.39, 19.02], [-5.84, 3.25, 18.38], [-6.49, 5.19, 28.98], [-4.54, 5.84, 28.27], [-5.84, 6.48, 26.57], [-5.19, 4.54, 25.72], [-6.49, 5.19, 24.06], [-4.54, 5.84, 23.22], [-5.83, 6.49, 21.54], [-5.18, 4.54, 20.75], [-6.48, 5.17, 19.06], [-4.54, 5.83, 18.39]], "relaxed_positions_A": [[-3.89, 3.89, 6.86], [-1.94, 5.84, 6.89], [-3.89, 5.84, 8.77], [-1.95, 3.89, 8.77], [-3.89, 3.89, 10.72], [-1.95, 5.84, 10.7], [-3.89, 5.81, 12.65], [-1.97, 3.89, 12.65], [-3.89, 3.89, 14.61], [-1.9, 5.88, 14.61], [-4.02, 5.84, 16.52], [-1.93, 4.02, 16.51], [-3.89, 7.78, 6.86], [-1.94, 9.73, 6.89], [-3.89, 9.73, 8.77], [-1.95, 7.78, 8.77], [-3.89, 7.78, 10.72], [-1.95, 9.73, 10.7], [-3.89, 9.71, 12.63], [-1.95, 7.78, 12.63], [-3.9, 7.73, 14.52], [-1.99, 9.69, 14.61], [-3.99, 9.5, 16.55], [-1.95, 7.78, 16.68], [-7.78, 3.89, 6.86], [-5.83, 5.84, 6.89], [0.0, 1.95, 8.77], [-5.84, 3.89, 8.77], [-0.0, 0.0, 10.72], [-5.84, 5.84, 10.7], [-0.0, 1.95, 12.63], [-5.82, 3.89, 12.65], [-7.73, 3.88, 14.52], [-5.88, 5.88, 14.61], [-0.0, 1.95, 16.66], [-5.85, 3.77, 16.52], [0.0, 3.89, 6.86], [1.95, 5.84, 6.89], [0.0, 5.84, 8.77], [-5.84, 7.78, 8.77], [-0.0, 3.89, 10.72], [1.94, 5.84, 10.7], [-0.0, 5.85, 12.63], [1.93, 3.89, 12.63], [-0.05, 3.9, 14.52], [1.94, 5.84, 14.56], [0.1, 6.06, 16.55], [1.72, 3.96, 16.52], [0.0, 7.78, 6.86], [-1.94, 1.95, 6.89], [-3.89, 1.95, 8.77], [1.95, 7.78, 8.77], [-0.0, 7.78, 10.72], [-1.95, 1.95, 10.7], [-3.89, 1.97, 12.65], [1.96, 7.79, 12.63], [0.01, 7.84, 14.52], [-1.9, 1.91, 14.61], [-3.77, 1.94, 16.52], [2.17, 7.71, 16.52], [-2.6, 6.48, 28.97], [-0.65, 7.13, 28.27], [-1.95, 7.78, 26.56], [-1.3, 5.84, 25.71], [-2.6, 6.48, 24.05], [-0.65, 7.13, 23.22], [-1.95, 7.78, 21.55], [-1.29, 5.83, 20.71], [-2.6, 6.47, 19.05], [-0.68, 7.1, 18.23], [-1.3, 9.08, 28.97], [-3.25, 1.95, 28.27], [-4.54, 2.59, 26.56], [-0.0, 8.43, 25.71], [-1.3, 9.08, 24.05], [-3.24, 1.95, 23.22], [-4.54, 2.6, 21.56], [-0.01, 8.42, 20.71], [-1.29, 9.09, 19.05], [-3.25, 1.95, 18.41], [-3.89, 3.89, 28.97], [-1.95, 4.54, 28.27], [-3.25, 5.19, 26.56], [-2.6, 3.24, 25.71], [-3.89, 3.89, 24.05], [-1.95, 4.54, 23.22], [-3.24, 5.18, 21.56], [-2.61, 3.24, 20.75], [-3.89, 3.89, 19.08], [-1.95, 4.53, 18.41], [-0.0, 5.19, 28.97], [1.94, 5.84, 28.27], [0.65, 6.49, 26.56], [1.29, 4.54, 25.71], [-0.0, 5.19, 24.05], [1.94, 5.84, 23.22], [0.65, 6.48, 21.53], [1.31, 4.53, 20.68], [-0.02, 5.17, 19.03], [1.94, 5.84, 18.1], [1.29, 7.78, 28.97], [-0.65, 0.65, 28.27], [-1.95, 1.3, 26.56], [2.59, 7.13, 25.71], [1.29, 7.78, 24.05], [-0.65, 0.65, 23.22], [-1.95, 1.29, 21.54], [2.58, 7.14, 20.68], [1.28, 7.79, 19.02], [-0.68, 0.69, 18.24], [-1.3, 2.59, 28.97], [0.65, 3.24, 28.27], [-0.65, 3.89, 26.56], [-0.0, 1.95, 25.71], [-1.3, 2.59, 24.05], [0.65, 3.24, 23.22], [-0.65, 3.88, 21.55], [-0.0, 1.94, 20.71], [-1.32, 2.6, 19.06], [0.68, 3.2, 18.24], [-5.19, 7.78, 28.97], [-3.25, 8.43, 28.27], [-4.54, 9.08, 26.56], [-3.9, 7.13, 25.71], [-5.19, 7.78, 24.05], [-3.24, 8.43, 23.22], [-4.54, 9.08, 21.53], [-3.88, 7.14, 20.71], [-5.17, 7.77, 19.02], [-3.21, 8.46, 18.23], [-3.89, 10.38, 28.97], [-5.84, 3.24, 28.27], [-7.14, 3.89, 26.56], [-2.6, 9.73, 25.71], [-3.89, 10.38, 24.05], [-5.84, 3.24, 23.22], [-7.14, 3.9, 21.55], [-2.6, 9.74, 20.71], [-3.88, 10.39, 19.03], [-5.84, 3.25, 18.4], [-6.49, 5.19, 28.97], [-4.54, 5.84, 28.27], [-5.84, 6.49, 26.56], [-5.19, 4.54, 25.71], [-6.49, 5.19, 24.05], [-4.54, 5.84, 23.22], [-5.83, 6.49, 21.54], [-5.18, 4.54, 20.75], [-6.47, 5.18, 19.06], [-4.53, 5.83, 18.41]], "largest_force_eV_per_A": 0.044}, "run_times": ["structure search with the learned potential PET-MAD and D3 (150 atoms): 295 s on 16 vCPUs (AMD EPYC).", "r²SCAN+rVV10 relaxation of a slab in our DFT code, 5 runs (60 to 150 atoms): 47 to 337 s each on 16 vCPUs (AMD EPYC).", "r²SCAN+rVV10 single point of a slab in our DFT code, 5 runs (60 to 150 atoms): 68 to 392 s each on 16 vCPUs (AMD EPYC, Intel Xeon)."]}